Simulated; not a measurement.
{"formula": "Cd2Nb2O7", "space_group": "Ima2", "property": "phonon spectrum", "method": {"name": "harmonic phonons by finite displacements in r²SCAN", "program": "The DFT code for the forces and phonopy 4.13 for the interpolation, with our own scripts for the force constants and sums", "known_error": "In our tests of r²SCAN on insulators without moments, the highest optical frequency at Γ, without any longitudinal shift, was typically 1.3% from the measured one (91 crystals) and the entropy at 298 K 1.2% (62), with nine in ten within about 6 and 4%, but one soft polar mode was 30% too low."}, "notes": ["The force constants are from frozen waves at 5 distinct wavevectors, on a superlattice that is at least 14 Å across.", "The LO–TO splitting is from Born charges and ε∞ found by perturbation theory with r²SCAN.", "The optical frequencies at Γ are without the shift of the longitudinal modes.", "The sums over the modes are given whether or not the crystal survives to each temperature, and leave out anharmonicity and thermal expansion.", "An instability between the calculated wavevectors could be missed, as could a weak one to a uniform strain.", "The Debye temperature is that of a Debye spectrum with the same mean frequency, and can lie far from the usual one, which rests on the sound waves.", "Wavevectors q are in the reciprocal axes of the conventional cell. After ≡ comes the shortest equivalent one.", "The remaining notes are on the crystal's structure and ground state.", "The gap in r²SCAN is typically 20 to 30% too narrow, by our tests."], "caution": "Some of these results are doubtful; see the notes after them.", "structure": {"cell": {"a": 7.332, "b": 10.405, "c": 7.381}, "sites": [["Cd", "4a", 0, 0, 0], ["Cd", "4b", 0.25, 0.2437, 0.2443], ["Nb", "4a", 0, 0, 0.4999], ["Nb", "4b", 0.25, 0.7437, 0.7538], ["O", "4b", 0.25, 0.0668, 0.4789], ["O", "4b", 0.25, 0.1256, 0.9878], ["O", "4b", 0.25, 0.6802, 0.4856], ["O", "8c", 0.0542, 0.6244, 0.7892], ["O", "8c", 0.0589, 0.6268, 0.1746]], "relaxed_in": "r²SCAN", "starting_structure": "a calculated one from the Materials Project"}, "values": {"has_imaginary_modes": null, "highest_frequency_cm-1": 911, "optical_frequencies_at_gamma_cm-1": [3, 47, 53, 53, 66, 71, 72, 73, 76, 76, 77, 83, 88, 99, 123, 129, 152, 152, 153, 193, 200, 200, 204, 210, 210, 219, 222, 227, 231, 265, 274, 281, 310, 319, 321, 331, 331, 333, 347, 350, 356, 378, 394, 400, 405, 416, 420, 446, 446, 451, 462, 498, 536, 575, 589, 592, 595, 638, 659, 674, 891, 893, 895], "highest_longitudinal_frequency_at_gamma_cm-1": 901, "frequencies_at_zone_boundary_cm-1": {"q = (0, 1/2, 1/2)": [27, 51, 51, 54, 56, 64, 74, 75, 78, 82, 86, 98, 101, 107, 113, 116, 124, 132, 144, 146, 154, 165, 171, 173, 173, 215, 222, 238, 242, 250, 254, 265, 271, 272, 290, 311, 313, 314, 324, 325, 344, 360, 364, 368, 378, 384, 401, 403, 406, 407, 439, 445, 454, 490, 510, 553, 578, 609, 634, 639, 652, 652, 787, 888, 895, 904], "q = (0, 0, 1) ≡ (0, 1, 0)": [31, 38, 44, 62, 63, 64, 66, 69, 70, 90, 90, 92, 103, 111, 135, 142, 146, 150, 150, 153, 161, 163, 163, 173, 204, 206, 212, 217, 256, 260, 264, 269, 274, 280, 304, 310, 313, 314, 315, 342, 349, 352, 353, 359, 374, 377, 397, 407, 411, 417, 429, 448, 460, 481, 488, 561, 598, 614, 615, 636, 643, 681, 838, 853, 898, 905], "q = (1/2, 0, 1/2)": [34, 34, 62, 62, 64, 64, 68, 68, 82, 82, 90, 90, 104, 104, 142, 142, 148, 148, 151, 151, 164, 164, 170, 170, 210, 210, 214, 214, 256, 256, 267, 267, 274, 274, 299, 299, 313, 313, 338, 338, 349, 349, 357, 357, 375, 375, 402, 402, 411, 411, 433, 433, 473, 473, 526, 526, 606, 606, 636, 636, 656, 656, 845, 845, 900, 900], "q = (1/2, 1/2, 0)": [44, 53, 55, 59, 64, 69, 75, 76, 79, 80, 85, 98, 103, 108, 109, 117, 125, 132, 150, 157, 166, 169, 173, 174, 174, 216, 226, 232, 239, 249, 258, 261, 270, 282, 292, 309, 318, 319, 338, 338, 346, 354, 354, 370, 383, 387, 397, 403, 403, 416, 435, 441, 451, 477, 499, 564, 592, 605, 611, 631, 662, 675, 792, 879, 896, 906]}, "dispersion_cm-1": {"(ζ, 0, 0)": {"ζ = 0": [0, 0, 0, 35, 53, 53, 66, 70, 72, 73, 76, 76, 77, 83, 88, 99, 111, 129, 152, 152, 153, 193, 200, 200, 204, 209, 210, 219, 222, 227, 228, 250, 265, 274, 281, 311, 319, 321, 331, 331, 333, 350, 356, 378, 386, 394, 405, 416, 420, 446, 446, 446, 451, 462, 536, 574, 589, 592, 595, 638, 656, 674, 763, 891, 893, 895], "ζ = 1/2*": [53, 56, 59, 63, 66, 70, 74, 75, 82, 94, 97, 102, 107, 110, 117, 126, 126, 129, 134, 148, 154, 166, 175, 181, 186, 200, 226, 232, 236, 242, 259, 263, 271, 288, 293, 301, 321, 327, 332, 335, 338, 348, 354, 377, 383, 386, 399, 403, 406, 413, 433, 443, 454, 477, 501, 564, 596, 603, 609, 632, 663, 674, 797, 869, 900, 906], "ζ = 1": [31, 38, 44, 62, 63, 64, 66, 69, 70, 90, 90, 92, 103, 111, 135, 142, 146, 150, 150, 153, 161, 163, 163, 173, 204, 206, 212, 217, 256, 260, 264, 269, 274, 280, 304, 310, 313, 314, 315, 342, 349, 352, 353, 359, 374, 377, 397, 407, 411, 417, 429, 448, 460, 481, 488, 561, 598, 614, 615, 636, 643, 681, 838, 853, 898, 905]}, "(0, ζ, 0)": {"ζ = 0": [0, 0, 0, 3, 47, 53, 53, 71, 72, 72, 76, 76, 77, 83, 88, 99, 111, 123, 151, 152, 153, 193, 199, 200, 204, 210, 210, 219, 222, 227, 231, 246, 265, 274, 281, 310, 320, 321, 331, 331, 334, 347, 356, 377, 385, 399, 400, 405, 416, 445, 446, 451, 462, 482, 498, 575, 589, 592, 595, 638, 659, 671, 763, 893, 895, 898], "ζ = 1/2*": [19, 43, 47, 60, 64, 70, 71, 72, 79, 80, 83, 96, 112, 118, 119, 120, 122, 127, 135, 140, 149, 150, 162, 181, 197, 212, 218, 233, 238, 243, 250, 271, 275, 276, 288, 304, 312, 320, 330, 331, 344, 350, 353, 376, 381, 388, 392, 407, 413, 436, 439, 448, 453, 489, 492, 574, 586, 600, 605, 638, 653, 677, 787, 885, 895, 902], "ζ = 1": [31, 38, 44, 62, 63, 64, 66, 69, 70, 90, 90, 92, 103, 111, 135, 142, 146, 150, 150, 153, 161, 163, 163, 173, 204, 206, 212, 217, 256, 260, 264, 269, 274, 280, 304, 310, 313, 314, 315, 342, 349, 352, 353, 359, 374, 377, 397, 407, 411, 417, 429, 448, 460, 481, 488, 561, 598, 614, 615, 636, 643, 681, 838, 853, 898, 905]}, "(0, 0, ζ)": {"ζ = 0": [0, 0, 0, 3, 47, 53, 53, 66, 71, 72, 73, 77, 77, 79, 83, 88, 113, 123, 129, 152, 152, 193, 200, 200, 204, 210, 210, 219, 222, 227, 231, 250, 265, 274, 282, 310, 319, 321, 331, 331, 333, 347, 350, 378, 386, 394, 400, 416, 420, 443, 446, 451, 457, 498, 510, 536, 575, 592, 595, 638, 659, 674, 765, 891, 893, 901], "ζ = 1/2*": [23, 51, 51, 62, 65, 66, 71, 71, 83, 88, 94, 105, 105, 108, 116, 119, 130, 131, 134, 146, 148, 169, 171, 180, 188, 195, 209, 230, 235, 254, 255, 268, 276, 280, 287, 299, 317, 321, 328, 334, 346, 348, 357, 376, 378, 379, 388, 399, 411, 412, 444, 454, 461, 488, 502, 548, 582, 605, 635, 639, 648, 652, 797, 875, 896, 909], "ζ = 1": [31, 38, 44, 62, 63, 64, 66, 69, 70, 90, 90, 92, 103, 111, 135, 142, 146, 150, 150, 153, 161, 163, 163, 173, 204, 206, 212, 217, 256, 260, 264, 269, 274, 280, 304, 310, 313, 314, 315, 342, 349, 352, 353, 359, 374, 377, 397, 407, 411, 417, 429, 448, 460, 481, 488, 561, 598, 614, 615, 636, 643, 681, 838, 853, 898, 905]}}, "density_of_states": {"bin_width_cm-1": 50, "percent_of_modes": [2, 17, 11, 8, 7, 8, 10, 8, 7, 4, 2, 3, 5, 3, 0, 1, 1, 3, 2]}, "mean_frequency_cm-1": 315, "mean_frequency_by_element_cm-1": {"Cd": 98, "Nb": 239, "O": 398}, "debye_temperature_of_the_mean_frequency_K": 604, "widest_gap_cm-1": 82, "branch_groups": [{"branches": 62, "range_cm-1": [0, 681], "kinetic_energy_percent": {"O": 62, "Cd": 19, "Nb": 19}}, {"branches": 4, "range_cm-1": [763, 911], "kinetic_energy_percent": {"O": 96}}], "zero_point_energy_meV_per_atom": 58.5, "vibrational_free_energy_meV_per_atom": {"50 K": 58, "100 K": 55, "200 K": 42, "298 K": 21, "600 K": -82, "1000 K": -274}, "vibrational_entropy_J_per_K_mol_atoms": {"50 K": 2.7, "100 K": 7.8, "200 K": 17.1, "298 K": 24.4, "600 K": 39.8, "1000 K": 52.0}, "isochoric_heat_capacity_J_per_K_mol_atoms": {"50 K": 4.9, "100 K": 10.1, "200 K": 16.7, "298 K": 20.0, "600 K": 23.4, "1000 K": 24.3}, "isochoric_specific_heat_at_298_K_J_per_g_K": 0.42, "mean_on_site_force_constant_N_per_m": {"Cd": 92, "Nb": 451, "O": 193}, "rms_displacement_along_one_axis_at_298_K_Å": null, "rms_displacement_along_one_axis_at_0_K_Å": null, "rms_displacement_by_axis_at_298_K_Å": null}, "ground_state": {"method": "r²SCAN", "program": "dft", "energy_above_hull_meV_per_atom": 11, "magnetic_order": "none"}, "notes_on_the_results": {"notes": ["No mode is imaginary at the wavevectors that were calculated. Between them the interpolation dips to 13i cm⁻¹ in a few modes, which is probably its own error. Calculated directly at q = (0, 0, 1/4), where it gave 11i, the lowest mode is 11 cm⁻¹. The interpolation dips at q = (0, 1/4, 0) too, where there is no direct result.", "The mode of 3 cm⁻¹ at Γ is within the calculation's noise of zero, and so might be imaginary.", "The zone's boundary is listed only where a wave doubles the cell. The softest mode there has 71% of its kinetic energy on Nb and 27% on Cd, and moves the atoms mostly along a. Nb moves furthest.", "The displacements are unsettled and may be far off, and the sums at 50 to 200 K are less sure than the rest, since they rest on the longest waves, which the interpolation makes too soft.", "The dispersion's lines are in the reciprocal axes of the conventional cell, and run from Γ up to the wave that doubles the primitive cell. A point with * is interpolated, which is least sure for the lowest branches, and can make a real mode imaginary. At ζ = 0 the longitudinal modes have their shift for that direction. Here the interpolation may well make the lowest modes too soft."]}, "run_times": {"this_property": ["r²SCAN single point, 2 runs (22 atoms): 28 s (4×4×4 k-mesh) and 44 s (96 k-points) on 4 vCPUs (AMD EPYC).", "r²SCAN single point, 185 runs: from 8 s (22 atoms, 4×4×4 k-mesh) to 6.2 min (176 atoms, 12 k-points) on 16 vCPUs, summing to 2.4 h.", "r²SCAN DFPT permittivity and Born charges with their ground state (22 atoms, 45 k-points, further k-points of its own for the field's response): 21 s on 16 vCPUs (AMD EPYC).", "phonopy, phonon spectrum and thermal properties from given force constants (22 atoms): 7 s on 4 vCPUs (AMD EPYC).", "phonopy, phonon density of states from given force constants (22 atoms): 3 s on 4 vCPUs (AMD EPYC).", "phonopy, phonon dispersion from given force constants (22 atoms): 2 s on 4 vCPUs (AMD EPYC).", "Together these used 38 vCPU-hours."]}}